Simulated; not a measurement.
{"formula": "CuBe2GaTe4", "space_group": "I-42m", "property": "Seebeck coefficient against doping and temperature", "of": {"carriers": "holes"}, "method": {"name": "Boltzmann equation at a constant relaxation time, on HSE06's bands with spin–orbit coupling, as our own script fitted them to its levels and r²SCAN's", "program": "The DFT code and BoltzTraP2 26.3.1", "known_error": "In our tests on 16 doped crystals with gaps under 1 eV in r²SCAN, it missed 66 measured coefficients by 20 μV/K in the median, and nine in ten by under 70."}, "notes": ["BoltzTraP2 interpolated the bands from 132 k-points that symmetry leaves distinct, and misses further points near the edges by about 1 meV.", "Each mass is that of one parabolic band with as many holes and the same conductivity or Seebeck coefficient.", "The values without an axis are for grains of all orientations side by side.", "While one sign of carrier conducts, the coefficient depends on how the relaxation time changes with energy, and not on its length. The second set of values has scattering in proportion to the density of states, which in doped crystals missed measurements by more, nearly always falling short, and sometimes had the wrong sign.", "Doping only moves the Fermi level in the static crystal's bands, which is crude at 10²¹ per cm³. Phonon drag and polarons are left out, and whether the crystal can be so doped or so heated isn't calculated.", "The remaining notes are on the crystal's structure and ground state.", "r²SCAN+rVV10 puts Cu's and Ag's filled d levels too high, so such a compound's gap is typically 0.6 to 1.1 eV too narrow, and can close.", "With spin–orbit coupling a gap in r²SCAN+rVV10 is usually too narrow, so it needn't be nearer the real one than the gap without."], "values": {"net_doping_per_cm3": [1e+18, 1e+19, 1e+20, 1e+21], "seebeck_coefficient_microvolt_per_K": {"300 K": [367, 199, 95, 30], "600 K": [516, 325, 164, 59], "900 K": [594, 398, 217, 87]}, "seebeck_coefficient_with_scattering_by_density_of_states_microvolt_per_K": {"300 K": [263, 100, 47, 10], "600 K": [397, 211, 88, 20], "900 K": [480, 288, 130, 31]}, "seebeck_coefficient_by_axis_microvolt_per_K": {"a": {"300 K": [361, 194, 94, 30], "600 K": [512, 322, 163, 60], "900 K": [592, 397, 217, 88]}, "c": {"300 K": [383, 211, 96, 29], "600 K": [524, 332, 166, 58], "900 K": [597, 401, 218, 84]}}, "conductivity_over_relaxation_time_1e18_per_ohm_m_s": {"300 K": [0.073, 0.66, 5.8, 48], "600 K": [0.061, 0.6, 5.6, 47], "900 K": [0.057, 0.56, 5.4, 46]}, "conductivity_over_relaxation_time_by_axis_1e18_per_ohm_m_s": {"a": {"300 K": [0.08, 0.71, 5.9, 49], "600 K": [0.064, 0.62, 5.8, 49], "900 K": [0.058, 0.58, 5.6, 47]}, "c": {"300 K": [0.06, 0.57, 5.5, 45], "600 K": [0.055, 0.55, 5.3, 44], "900 K": [0.053, 0.52, 5.1, 43]}}, "undoped_seebeck_coefficient_microvolt_per_K": {"900 K": -19}, "undoped_seebeck_coefficient_with_scattering_by_density_of_states_microvolt_per_K": {"900 K": -296}, "undoped_seebeck_coefficient_by_axis_microvolt_per_K": {"a": {"900 K": 29}, "c": {"900 K": -108}}, "undoped_conductivity_over_relaxation_time_1e18_per_ohm_m_s": {"900 K": 0.00068}, "undoped_conductivity_over_relaxation_time_by_axis_1e18_per_ohm_m_s": {"a": {"900 K": 0.00067}, "c": {"900 K": 0.0007}}, "undoped_carriers_of_each_sign_per_cm3": {"900 K": 5600000000000000.0}, "fermi_level_below_the_valence_band_top_eV": {"300 K": [-0.04, 0.03, 0.15, 0.46], "600 K": [-0.15, -0.03, 0.13, 0.45], "900 K": [-0.3, -0.12, 0.09, 0.43]}, "conductivity_mass_in_electron_masses": {"300 K": [0.38, 0.43, 0.49, 0.59], "600 K": [0.46, 0.47, 0.5, 0.6], "900 K": [0.5, 0.5, 0.52, 0.61]}, "seebeck_mass_in_electron_masses": {"300 K": [0.37, 0.44, 0.73, 1.0], "600 K": [0.6, 0.62, 0.75, 1.0], "900 K": [0.73, 0.74, 0.8, 1.0]}, "highest_power_factor_over_relaxation_time_1e10_W_per_m_K2_s": {"300 K": 5.2, "600 K": 17, "900 K": 35}, "doping_at_that_power_factor_per_cm3": {"300 K": 1e+20, "600 K": 3e+20, "900 K": 8e+20}, "seebeck_coefficient_at_that_power_factor_microvolt_per_K": {"300 K": 84, "600 K": 102, "900 K": 98}, "with_a_coefficient_of_at_least_100_microvolt_per_K": {"highest_power_factor_over_relaxation_time_1e10_W_per_m_K2_s": {"300 K": 5.1, "900 K": 35}, "doping_at_that_power_factor_per_cm3": {"300 K": 9e+19, "900 K": 7e+20}, "seebeck_coefficient_at_that_power_factor_microvolt_per_K": {"300 K": 101, "900 K": 101}}, "gap_of_these_bands_eV": 1.37}, "structure": {"cell": {"a": 5.818, "c": 11.63}, "sites": [["Cu", "2a", 0, 0, 0], ["Be", "4d", 0, 0.5, 0.25], ["Ga", "2b", 0, 0, 0.5], ["Te", "8i", 0.2443, 0.2443, 0.1332]], "relaxed_in": "r²SCAN+rVV10", "starting_structure": "a calculated one, made by putting other elements into a structure from the Materials Project or the Crystallography Open Database and relaxing it with the learned potential PET-OMat"}, "ground_state": {"method": "r²SCAN+rVV10", "program": "dft", "energy_above_hull_meV_per_atom": 18, "magnetic_order": "none"}, "notes_on_the_results": {"notes": ["The bands are r²SCAN's, corrected by a fit to HSE06's own levels at 51 k-points. Near the edges the fit misses a point that is left out of it by about 2 meV, on average.", "The bands have a gap of 1.37 eV, against a gap of 0.87 eV in r²SCAN with spin–orbit coupling.", "Within 0.3 eV of their top, the valence bands have maxima at Γ (one valley) and at Γ (one valley, 0.11 eV lower).", "The undoped values hang on the gap, and the coefficient above all on the assumption that electrons and holes have the same relaxation time. At 900 K they hold only for a perfect crystal, since a real one's defects can outnumber so few carriers. At 300 and 600 K the gap is too wide for the sums to give them.", "The highest power factor is sought among the dopings of 10¹⁷ to 10²¹ per cm³ that give the coefficient the carriers' own sign, and leave the Fermi level within 0.5 eV of the gap. At 300 and 900 K its coefficient is under 100 μV/K in size, so the carriers' own conduction of heat would leave a poor thermoelectric."]}, "run_times": {"this_property": ["r²SCAN single point, 2 runs (8 atoms): 9 s (75 k-points) and 18 s (200 k-points) on 4 vCPUs (AMD EPYC).", "r²SCAN single point with band energies, 2 runs (8 atoms, 75 k-points): 14 s (bands at 16 k-points) and 19 s (bands at 49 k-points) on 4 vCPUs (AMD EPYC).", "r²SCAN+SOC single point with band energies, 3 runs (8 atoms, 75 k-points): from 23 s (bands at 27 k-points) to 38 s (bands at 57 k-points) on 16 vCPUs (AMD EPYC), summing to 93 s.", "r²SCAN+SOC single point with band energies, 2 runs (8 atoms, 75 k-points): 27 s (bands at 3 k-points) and 28 s (bands at 5 k-points) on 4 vCPUs (AMD EPYC).", "Gaussian-process model of a hybrid's correction to the bands, 3 runs: 2 s each on 4 vCPUs (AMD EPYC), summing to 6 s.", "HSE06+SOC single point with band energies, 2 runs (8 atoms, 16 k-points, light settings): 4.0 min (bands at 26 k-points) and 4.7 min (bands at 20 k-points) on 16 vCPUs (AMD EPYC).", "BoltzTraP2, band interpolation and Boltzmann transport (8 atoms, 12 bands, 132 irreducible k-points): 6 s on 4 vCPUs (AMD EPYC).", "BoltzTraP2, band interpolation and search for valleys (8 atoms, 12 bands, 132 irreducible k-points): 4 s on 4 vCPUs (AMD EPYC).", "Together these used 2.9 vCPU-hours."]}}